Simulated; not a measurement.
{"title": "HF breaking the last Si–Si back bond of (*Si)SiI₃, with H₂O as the proton's relay, on Si(111), with one H on each top Si atom", "sort": "cleavage of the last back bond", "process": "chemical etching, by neutral molecules or atoms in a vacuum, with no ions, light or solvent", "equation": "(*Si)SiI₃ + HF(g) + H₂O(g) → *SiH + H₂O(g) + SiI₃F(g)", "notation": "A star marks an atom that is bound to the rest of the solid, a dot a dangling bond, and (g) one molecule or atom in the gas.", "surface": "Si(111), with one H on each top Si atom. In place of one H, a further Si atom with I, I and I was bound to the surface.", "molecules": ["HF, hydrogen fluoride", "H₂O, water"], "series": [{"series": "A molecule breaks one of a surface atom's bonds (the etchant: HF; the surface: Si(111), with one H on each top Si atom; the site: 1; the bond: to *Si (a back bond); the atom's end groups: I₃; the atom's bonds to the solid: 1; the added atom: Si)", "what_changes": "the proton's relay", "here": "H₂O"}, {"series": "A molecule breaks one of a surface atom's bonds (the etchant: HF; the proton's relay: H₂O; the surface: Si(111), with one H on each top Si atom; the site: 1; the bond: to *Si (a back bond); the atom's bonds to the solid: 1; the added atom: Si)", "what_changes": "the atom's end groups", "here": "I₃"}], "method": {"slab": "The slab was cut from the bulk crystal, with 3 bilayers and an H-capped back. The lowest bilayer and its H are held. For this record DFT relaxed all but the 27 held atoms of the slab's 75 (Si₅₅H₁₇I₃), in a periodic cell of 11.53 by 11.53 Å at 120° (1.15 nm²) that is 27.5 Å high. The cell's sides and the held atoms' places were set beforehand, with our DFT code, another plane-wave PAW code.", "dft": "Plane-wave PAW DFT in VASP 6.6.1, with a cutoff of 500 eV, a 2×2 mesh of k-points shifted from Γ by 0.5 and 0.5 of a step, Gaussian smearing of 0.01 eV and a dipole correction. Each gas is one molecule in a box, at the same cutoff. The PAW datasets are VASP's F_GW_new, H_GW, I, O_GW_new and Si, whose projectors are applied in real space on slabs. Structures were converged on r²SCAN+rVV10's own forces, to 0.03 eV/Å unless a doubt says otherwise, by our optimiser, in which a learned potential only chooses the next point. Each energy is then a single point from a fresh start, with its total moment held at a whole number. Where a closed shell on a slab had orbitals that polarise easily, or a narrow gap, a start with opposed moments was tried too, and a triplet if that won, if the gap was narrow or, in r²SCAN+rVV10, if one atom had filled and empty levels close together. A molecule with a small gap was tried at other total moments. Other methods began from r²SCAN+rVV10's moments, and on a slab kept an open shell's total. The lowest state is given, and that search can miss a lower one. The values in HSE06-D3(BJ), rev-vdW-DF2 and RPBE are such single points on r²SCAN+rVV10's structures, and not those methods' own minima or saddles. RPBE has no dispersion term, so can put a state that dispersion binds, as it does a large adsorbed molecule, far too high. Short launches in RPBE start each run, seed its spins, and print the charges of r²SCAN+rVV10's orbitals, which they then hold still. Their energies and forces, of which VASP can warn, aren't used. HSE06's exact exchange is on VASP's coarser grid (PRECFOCK = Fast), which by an estimate puts about 1% of such cases off by 0.02 to 0.05 eV, or over 10% of a small value.", "search": "Paths were searched with the potential PET-MAD (PET-MAD-S 1.6, learned from r²SCAN without spin), with D3(BJ) added. From 1 choice of reacting atoms it relaxed 179 poses with the bonds half made, tried to climb from 26 of them to saddles, and drove the bonds from 16 other starts, and found 27 paths, repeats included. 3 of the lowest paths were then tried in DFT. The record gives one that runs downhill from the gas if there is one, and otherwise the lowest, preferring those without side reactions. Each saddle has a negative curvature in DFT, and was followed down on both sides. A lower path, or another reaction altogether, may exist. Any barrier between the gas and the path's start wasn't searched for in DFT. Beside those counts, a second search from 40 new starts, with another learned potential, offered DFT one further path. The lowest product was also sought by a second search, from new starts.", "clusters": "A value “on a cluster” is the slab's in HSE06-D3(BJ), plus the named method's less HSE06-D3(BJ)'s on H12FI3OSi5, which is cut from each structure around the reacting atoms, with H on its 9 cut bonds. A gas is its own cluster. Those runs are PySCF's, all-electron and scalar-relativistic (X2C), with density fitting and no counterpoise correction. The functionals are in x2c-TZVPPall with added diffuse functions, and the VV10 and rVV10 terms are evaluated on densities that were converged without them. Whatever the cluster leaves out, such as most of a molecule's binding by dispersion, stays the hybrid's. As a test of the cut, the change from r²SCAN+rVV10 to HSE06-D3(BJ) in the reaction energy differs by 0.32 eV between cluster and slab, or 35% of that value. In six steps of deposition, ωB97M-V's values on a cluster lay a mean 0.07 eV (6%) from its values on the whole slab in our DFT code, mostly binding more, and 0.19 eV (25%) for one adsorption.", "zero_point_terms": "They are harmonic, from the vibrations of 13 atoms at and around the reacting bonds, with all the others held. DFT's are from central differences of 0.03 Å, which soften the turning of an X–H, so that a free H₂'s or HF's reads up to about 200i cm⁻¹. "}, "known_errors": ["Where 17 saddles from the same search were set against experiments, mostly for small molecules on silicon and metals, r²SCAN+rVV10's energy from the gas was off by 0.38 eV on average (70% of their mean size), and too low in 16. Against seven measured activation energies of eliminations from silanes, halodisilanes and germanes in the gas, r²SCAN+rVV10 with zero-point terms was off by 0.18 eV on average (8%), and missed our mark on the changes between like reactions (0.28 eV off, or about 100% of their mean size). On those molecules ωB97M-V (7%) and CCSD(T) (5%) met our marks. The highest step of one atom's removal didn't predict the measured activation energies of eight whole etches of Si and SiO₂, and missed our mark. Three of those, all by halogens or their atoms, had a stage for which no path to a stable product was found, and the other five were off by 0.8 eV on average (about 80%). These checks, and any counts of repeated searches, are from calculations in our DFT code, another code. The quickest 26 of 28 steps that were searched afresh in both codes had the same sort of outcome, though in one a search found only a part of the path. Their r²SCAN+rVV10 barriers and other energies differed by a mean 0.018 eV (under 2%), and by at most 0.05 eV but for two reaction energies (0.13 and 0.28 eV), whose searches probably found different products. The other 2 weren't compared.", "In a random 44 steps with a whole barrier, a harder search from another seed moved that by a mean 0.04 eV (3%), and lowered no highest saddle by over 0.05 eV, but in two it found only a barrier 0.3 or 0.5 eV (5 or 48%) higher. Of eight with a partial or stray path, it lowered one by 1.05 eV (75% of those barriers' mean). Of 11 with no barrier, it gave a saddle in one. ", "Energies are electronic ones, extrapolated to no smearing, with no zero-point, thermal or entropy terms and no spin–orbit coupling. They hold for this slab and coverage, and the slab's size wasn't varied for this case."], "doubts": ["Some of these results are doubtful; see the notes after them."], "reacting_bonds": {"mechanism_searched": "The reacting Si atom gains F, and the Si atom from which it parts gains H. The proton goes by way of H₂O, which takes it and gives up one of its own.", "site_and_mechanism": "by a relay", "bonds_to_form": ["Si72–F76", "O78–H77", "Si46–H79"], "bonds_to_break": ["F76–H77", "O78–H79", "Si72–Si46"]}, "outcome": "One saddle was found on the path.", "values": [{"quantity": "barrier, for a part of the step", "definition": "The energy of the saddle less that of the adsorbed complex. The path itself starts 0.30 eV above the latter, and no barrier between those two was calculated.", "eV": {"r²SCAN+rVV10": 1.92, "HSE06-D3(BJ)": 2.22, "rev-vdW-DF2": 1.92, "RPBE": 1.97, "ωB97M-V on a cluster": 2.24}, "agreement": "The slab's 3 methods with dispersion span 0.30 eV, or 16% of r²SCAN+rVV10's value.", "zero_point_term_to_add_eV": {"r²SCAN+rVV10": -0.01}}, {"quantity": "saddle's energy from the gas, for a part of the step", "definition": "The energy of the saddle less that of the reactants apart. It's negative where the saddle lies below the gas's level.", "eV": {"r²SCAN+rVV10": 1.08, "HSE06-D3(BJ)": 1.44, "rev-vdW-DF2": 1.14, "RPBE": 1.69, "ωB97M-V on a cluster": 1.52}, "agreement": "The slab's 3 methods with dispersion agree on the sign, and span 0.36 eV, or 33% of r²SCAN+rVV10's value. RPBE, without dispersion, has the same sign as r²SCAN+rVV10.", "zero_point_term_to_add_eV": {"r²SCAN+rVV10": 0.12}}, {"quantity": "reverse barrier, for a part of the step", "definition": "The energy of the saddle less that of the path's end.", "eV": {"r²SCAN+rVV10": 2.52, "HSE06-D3(BJ)": 2.46, "rev-vdW-DF2": 2.35, "RPBE": 3.07, "ωB97M-V on a cluster": 2.82}, "agreement": "The slab's 3 methods with dispersion span 0.17 eV, or 7% of r²SCAN+rVV10's value.", "zero_point_term_to_add_eV": {"r²SCAN+rVV10": 0.07}}, {"quantity": "adsorption energy", "definition": "The energy of the adsorbed complex less that of the reactants apart. It's negative where the gas binds, before it reacts. Only places near the reacting sites were searched.", "eV": {"r²SCAN+rVV10": -0.84, "HSE06-D3(BJ)": -0.78, "rev-vdW-DF2": -0.78, "RPBE": -0.28, "ωB97M-V on a cluster": -0.72}, "agreement": "The slab's 3 methods with dispersion agree on the sign, and span 0.06 eV, or 7% of r²SCAN+rVV10's value. RPBE, without dispersion, has the same sign as r²SCAN+rVV10.", "zero_point_term_to_add_eV": {"r²SCAN+rVV10": 0.14}}, {"quantity": "reaction energy", "definition": "The energy of the products apart less that of the reactants apart. It's negative where the step releases energy. The surface after was relaxed from this path's end, and may not be in its lowest form.", "eV": {"r²SCAN+rVV10": -0.92, "HSE06-D3(BJ)": -0.29, "rev-vdW-DF2": -0.65, "RPBE": -1.58, "ωB97M-V on a cluster": -0.64}, "agreement": "The slab's 3 methods with dispersion agree on the sign, and span 0.63 eV, or 68% of r²SCAN+rVV10's value. RPBE, without dispersion, has the same sign as r²SCAN+rVV10.", "zero_point_term_to_add_eV": {"r²SCAN+rVV10": 0.02}}, {"quantity": "reaction energy before anything leaves", "definition": "The energy of the path's end less that of the reactants apart.", "eV": {"r²SCAN+rVV10": -1.44, "HSE06-D3(BJ)": -1.02, "rev-vdW-DF2": -1.21, "RPBE": -1.39, "ωB97M-V on a cluster": -1.3}, "agreement": "The slab's 3 methods with dispersion agree on the sign, and span 0.42 eV, or 29% of r²SCAN+rVV10's value. RPBE, without dispersion, has the same sign as r²SCAN+rVV10.", "zero_point_term_to_add_eV": {"r²SCAN+rVV10": 0.05}}, {"quantity": "desorption energy of what leaves", "definition": "The energy of the products apart less that of the path's end. It includes the surface's relaxation afterwards, and no barrier to it was searched for.", "eV": {"r²SCAN+rVV10": 0.51, "HSE06-D3(BJ)": 0.73, "rev-vdW-DF2": 0.56, "RPBE": -0.2, "ωB97M-V on a cluster": 0.67}, "agreement": "The slab's 3 methods with dispersion agree on the sign, and span 0.22 eV, or 43% of r²SCAN+rVV10's value. RPBE, without dispersion, has the opposite sign to r²SCAN+rVV10.", "zero_point_term_to_add_eV": {"r²SCAN+rVV10": -0.03}}], "notes": ["Where two minima follow each other on the path, the saddle between them wasn't located. They can differ in conformation or in bonding.", "A separate search over sites and conformers found no product of this equation alone that lies more than 0.05 eV below this path's.", "No rate is given, since the barrier or the vibrations that were calculated don't support one."], "states": {"about": "All of these are r²SCAN+rVV10's, unless a key names another method. An atom's number is its place in the cell, and a bonded neighbour is any atom within about 1.3 times the sum of the covalent radii, which at a saddle can be a mere contact. Energies count from the surface before the step, with any arriving gas far away. An imaginary wavenumber is from DFT's curvature along a direction that the optimiser's model gave, so its size is roughly a lower limit. Stiff vibrations are the harmonic ones above 1300 cm⁻¹, of the atoms around the reacting bonds alone. A slab's gap and edges are those of the whole thin slab at its k-points, surface states and underside included, so they aren't the material's own. Those points omit Γ, so they can overstate even the slab's gap, and serve only to compare states. Where a molecule has no bound empty level, its LUMO is a state of its box. The dipole is the whole cell's, and is positive where its positive end is on top. Bader's charges are left out where their basins were doubtful, and on a slab with covalent bonds between like atoms, where their signs can mislead. Hirshfeld's are on another scale, and are usually several times smaller. ", "in_order": [{"state": "the surface before the step", "is": "a minimum", "lengths_Å": {"Si72–Si46": 2.38}, "bonded_neighbours_Å": {"Si46": "Si43 2.36, Si45 2.36, Si37 2.36, Si72 2.38", "Si72": "Si46 2.38, I75 2.46, I74 2.46, I73 2.46"}, "hirshfeld_charges_e": {"Si46": 0.0, "Si72": 0.15}, "gap_eV": {"r²SCAN+rVV10": 1.43, "HSE06-D3(BJ)": 1.85}, "band_edges_from_the_vacuum_eV": {"r²SCAN+rVV10": {"highest_filled": -5.29, "lowest_empty": -3.86}, "HSE06-D3(BJ)": {"highest_filled": -5.55, "lowest_empty": -3.69}}, "dipole_e_Å": -0.14}, {"state": "the first arriving gas", "is": "a molecule of HF", "lengths_Å": {"F76–H77": 0.92}, "stiff_vibrations_per_cm": [4055], "bonded_neighbours_Å": {"F76": "H77 0.92", "H77": "F76 0.92"}, "hirshfeld_charges_e": {"F76": -0.22, "H77": 0.22}, "homo_lumo_gap_eV": {"r²SCAN+rVV10": 9.72, "HSE06-D3(BJ)": 10.73}}, {"state": "the second arriving gas", "is": "a molecule of H₂O", "lengths_Å": {"O78–H79": 0.96}, "stiff_vibrations_per_cm": [1629, 3778, 3882], "bonded_neighbours_Å": {"O78": "H79 0.96, H80 0.96", "H79": "O78 0.96"}, "hirshfeld_charges_e": {"O78": -0.31, "H79": 0.15}, "homo_lumo_gap_eV": {"r²SCAN+rVV10": 7.19, "HSE06-D3(BJ)": 7.95}}, {"state": "the adsorbed complex", "is": "a minimum off the path, the lowest that was found with the gas whole, which may lie at another site", "energy_eV": -0.84, "lengths_Å": {"O78–H77": 1.59, "F76–H77": 0.96, "O78–H79": 0.97, "H80–I75": 2.92, "H79–H67": 2.0}, "stiff_vibrations_per_cm": [1619, 3266, 3685, 3765], "bonded_neighbours_Å": {"H67": "Si50 1.50", "I75": "Si72 2.48", "F76": "H77 0.96", "H77": "F76 0.96", "O78": "H79 0.97, H80 0.97", "H79": "O78 0.97", "H80": "O78 0.97"}, "hirshfeld_charges_e": {"H67": -0.08, "I75": 0.02, "F76": -0.24, "H77": 0.11, "O78": -0.22, "H79": 0.14, "H80": 0.12}, "gap_eV": {"r²SCAN+rVV10": 1.43, "HSE06-D3(BJ)": 1.85}, "dipole_e_Å": -0.21}, {"state": "the path's start", "is": "a minimum", "energy_eV": -0.54, "lengths_Å": {"Si72–F76": 2.73, "O78–H77": 1.49, "Si46–H79": 5.88, "F76–H77": 0.99, "O78–H79": 0.97, "Si72–Si46": 2.43}}, {"state": "intermediate 1", "is": "a minimum", "energy_eV": -0.2, "lengths_Å": {"Si72–F76": 1.68, "O78–H77": 1.0, "Si46–H79": 5.54, "F76–H77": 2.07, "O78–H79": 0.98, "Si72–Si46": 2.41}}, {"state": "the saddle", "is": "a saddle", "energy_eV": 1.08, "lengths_Å": {"Si72–F76": 1.63, "O78–H77": 1.01, "Si46–H79": 2.23, "F76–H77": 2.51, "O78–H79": 1.05, "Si72–Si46": 3.25}, "angles_deg": {"H77–F76–Si72": 117, "Si46–Si72–F76": 72, "F76–H77–O78": 89, "H79–O78–H77": 104, "O78–H79–Si46": 160, "Si72–Si46–H79": 56}, "stiff_vibrations_per_cm": [1575, 1605, 2195, 2902, 2998], "bonded_neighbours_Å": {"Si46": "Si45 2.36, Si43 2.38, Si37 2.40", "Si72": "F76 1.63, I74 2.46, I73 2.51, I75 2.56", "F76": "Si72 1.63", "H77": "O78 1.01", "O78": "H77 1.01, H80 1.01, H79 1.05", "H79": "O78 1.05"}, "hirshfeld_charges_e": {"Si46": -0.07, "Si72": 0.26, "F76": -0.18, "H77": 0.14, "O78": -0.08, "H79": 0.11}, "gap_eV": {"r²SCAN+rVV10": 1.1, "HSE06-D3(BJ)": 1.52}, "dipole_e_Å": 0.08}, {"state": "the path's end", "is": "a minimum", "energy_eV": -1.44, "lengths_Å": {"Si72–F76": 1.59, "O78–H77": 0.96, "Si46–H79": 1.49, "F76–H77": 3.72, "O78–H79": 3.01, "Si72–Si46": 5.0}, "stiff_vibrations_per_cm": [1624, 2171, 3719, 3815], "bonded_neighbours_Å": {"Si46": "H79 1.49, Si37 2.34, Si43 2.35, Si45 2.35", "Si72": "F76 1.59, I74 2.42, I73 2.42, I75 2.43", "F76": "Si72 1.59", "H77": "O78 0.96", "O78": "H80 0.96, H77 0.96", "H79": "Si46 1.49"}, "hirshfeld_charges_e": {"Si46": 0.06, "Si72": 0.29, "F76": -0.16, "H77": 0.12, "O78": -0.3, "H79": -0.07}, "gap_eV": {"r²SCAN+rVV10": 1.43, "HSE06-D3(BJ)": 1.85}, "dipole_e_Å": 0.11}, {"state": "the surface after the step", "is": "a minimum", "lengths_Å": {"Si46–H79": 1.5}, "stiff_vibrations_per_cm": [2144], "bonded_neighbours_Å": {"Si46": "H79 1.50, Si37 2.35, Si45 2.35, Si43 2.35", "H79": "Si46 1.50"}, "hirshfeld_charges_e": {"Si46": 0.06, "H79": -0.07}, "gap_eV": {"r²SCAN+rVV10": 1.43, "HSE06-D3(BJ)": 1.85}, "band_edges_from_the_vacuum_eV": {"r²SCAN+rVV10": {"highest_filled": -5.05, "lowest_empty": -3.62}, "HSE06-D3(BJ)": {"highest_filled": -5.27, "lowest_empty": -3.42}}, "dipole_e_Å": 0.0}, {"state": "the first leaving gas", "is": "a molecule of H₂O", "lengths_Å": {"O78–H77": 0.96}, "stiff_vibrations_per_cm": [1637, 3781, 3885], "bonded_neighbours_Å": {"H77": "O78 0.96", "O78": "H77 0.96, H80 0.96"}, "hirshfeld_charges_e": {"H77": 0.15, "O78": -0.31}, "homo_lumo_gap_eV": {"r²SCAN+rVV10": 7.2, "HSE06-D3(BJ)": 7.96}}, {"state": "the second leaving gas", "is": "a molecule of SiI₃F", "lengths_Å": {"Si72–F76": 1.59}, "bonded_neighbours_Å": {"Si72": "F76 1.59, I73 2.42, I74 2.42, I75 2.42", "F76": "Si72 1.59"}, "hirshfeld_charges_e": {"Si72": 0.29, "F76": -0.19}, "homo_lumo_gap_eV": {"r²SCAN+rVV10": 4.14, "HSE06-D3(BJ)": 4.77}}]}, "structures": {"about": "Positions in Å of the reacting groups and the atoms that hold them, with the vacuum along +z. The minima and saddles are r²SCAN+rVV10's. The slab is periodic in its plane, so two bonded atoms may be printed a cell apart.", "the path's start": "Si37 5.76 5.55 13.87; Si43 1.92 5.55 13.85; Si45 3.85 2.22 13.87; Si46 3.83 4.45 14.70; Si72 3.73 4.51 17.13; I73 1.72 5.70 17.97; I74 3.52 2.30 18.23; I75 5.56 5.77 18.23; F76 6.00 3.18 16.38; H77 6.71 2.85 16.98; O78 7.84 2.34 17.79; H79 8.50 1.92 17.22; H80 8.30 3.09 18.20", "the saddle": "Si37 5.71 5.50 13.84; Si43 1.98 5.53 13.88; Si45 3.81 2.25 13.79; Si46 3.83 4.38 14.82; Si72 2.90 3.67 17.85; I73 2.48 6.13 18.02; I74 0.70 2.76 18.47; I75 4.48 3.47 19.86; F76 3.49 2.31 17.18; H77 5.93 2.31 16.58; O78 6.00 3.25 16.94; H79 5.24 3.78 16.44; H80 5.72 3.23 17.91", "the path's end": "Si37 5.77 5.55 13.76; Si43 1.93 5.55 13.77; Si45 3.84 2.22 13.78; Si46 3.85 4.45 14.54; Si72 1.31 3.75 18.78; I73 1.43 6.16 18.71; I74 -0.98 2.97 18.89; I75 2.68 2.85 20.57; F76 1.95 3.20 17.44; H77 5.61 2.54 17.29; O78 5.75 3.17 18.01; H79 3.88 4.46 16.03; H80 4.97 3.08 18.56"}, "notes_on_the_results": {"doubts": ["F76–H77 parted between the path's start and intermediate 1, where no saddle was located, so the saddles given are those of other parts of the step."]}, "run_times": ["relaxations with the learned potential PET-MAD and D3(BJ) (75 atoms): 30 s on 8 vCPUs (AMD EPYC).", "search for the step's paths with the learned potential PET-MAD and D3(BJ) (80 atoms): 2,947 s on 16 vCPUs (AMD EPYC).", "starts for a second search with the learned potential PET-MAD and D3(BJ) (80 atoms): 215 s on 8 vCPUs (AMD EPYC).", "searches for saddles and their ends with a learned potential, and not DFT (80 atoms): 166 s on one shared H100.", "single points on a second search's paths with the learned potential PET-MAD and D3(BJ) (80 atoms): 68 s on 4 vCPUs (AMD EPYC).", "search for the lowest product with the learned potential PET-MAD and D3(BJ), 2 runs (77 to 80 atoms): 147 to 151 s each on 16 vCPUs (AMD EPYC).", "first guesses at the step's saddles with the learned potential PET-MAD and D3(BJ) (77 atoms): 274 s on 16 vCPUs (AMD EPYC).", "relaxations with a learned potential, and not DFT (72 atoms): 11 s on one shared H100.", "checks of the proposed structures with the learned potential PET-MAD and D3(BJ) (77 atoms): 25 s on 8 vCPUs (AMD EPYC).", "single points of a molecule or a capped cluster in HSE06-D3(BJ), ωB97M-V, r²SCAN+rVV10, in a triple-zeta basis, in PySCF, 4 runs (17 to 22 atoms): 229 to 302 s each on 16 vCPUs (AMD EPYC).", "single points of a molecule or a capped cluster in HSE06-D3(BJ), ωB97M-V, r²SCAN+rVV10, in a triple-zeta basis, in PySCF, 5 runs (2 to 14 atoms): 10 to 70 s each on 8 vCPUs (AMD EPYC, Intel Xeon)."]}